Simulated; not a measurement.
{"formula": "TaSbF10", "space_group": "P-1", "property": "electronic permittivity and Born charges", "method": {"name": "HSE06 perturbation theory, with the ions held, on the structure from r²SCAN+rVV10", "program": "dft", "known_error": "In our tests of HSE06 on 19 crystals without moments, the electronic permittivity was typically 2% from the measured one, and at worst 35% too low."}, "notes": ["The indices and the reflectance, at normal incidence, hold well below the gap and above the vibrations, and the polarisability is by Clausius and Mossotti's relation. A single permittivity is a mean over directions, and the single index and the reflectance follow from the mean electronic permittivity. The principal indices are listed lowest first, and the birefringence is their spread.", "Tensors have x along a and y in the plane of a and b, and a Born tensor is that of the atom at its site's listed position, with a row for each direction of the field. An element's sites are numbered in the structure's order.", "The structure's stability wasn't tested in HSE06.", "The values leave out spin–orbit coupling.", "The remaining notes are on the crystal's structure and ground state.", "The gap of a halide in r²SCAN+rVV10 is typically 25 to 35% too narrow, by our tests."], "caution": "The crystal's structure or ground state is in some doubt; see the notes after the results.", "values": {"electronic_permittivity": 2.08, "refractive_index": 1.44, "principal_refractive_indices": [1.434, 1.444, 1.45], "birefringence": 0.016, "reflectance_below_the_gap": 0.033, "electronic_polarisability_Å3_per_formula_unit": 10.8, "electronic_permittivity_tensor": [[2.09, -0.01, 0.01], [-0.01, 2.06, 0], [0.01, 0, 2.1]], "born_charges_e": [{"site": "Ta", "mean": 4.97, "tensor": [[5.13, -0.08, 0.02], [-0.05, 4.65, 0], [0.01, 0.04, 5.14]]}, {"site": "Sb", "mean": 4.29, "tensor": [[4.37, -0.05, 0.08], [-0.04, 4.56, 0.2], [0.07, 0.19, 3.93]]}, {"site": "F1", "mean": -0.86, "tensor": [[-1.18, -0.51, -0.2], [-0.48, -0.86, -0.15], [-0.2, -0.18, -0.55]]}, {"site": "F2", "mean": -0.94, "tensor": [[-0.57, 0.02, -0.02], [0.01, -0.55, 0.23], [-0.02, 0.1, -1.72]]}, {"site": "F3", "mean": -0.95, "tensor": [[-0.59, 0.01, -0.01], [0, -0.81, 0.4], [0, 0.59, -1.44]]}, {"site": "F4", "mean": -1.21, "tensor": [[-1.54, 0.99, 0.32], [0.86, -1.42, -0.29], [0.28, -0.31, -0.68]]}, {"site": "F5", "mean": -0.81, "tensor": [[-0.84, 0.23, 0.01], [0.27, -1.01, 0], [0.05, 0, -0.58]]}, {"site": "F6", "mean": -0.79, "tensor": [[-0.86, -0.19, -0.08], [-0.23, -0.88, -0.1], [-0.11, -0.1, -0.62]]}, {"site": "F7", "mean": -1.2, "tensor": [[-1.52, -0.96, -0.31], [-0.84, -1.4, -0.28], [-0.27, -0.29, -0.67]]}, {"site": "F8", "mean": -0.82, "tensor": [[-0.58, 0.02, -0.01], [0.01, -0.66, -0.05], [0, -0.05, -1.23]]}, {"site": "F9", "mean": -0.8, "tensor": [[-0.66, -0.02, 0], [0, -0.71, 0.16], [0, 0.16, -1.02]]}, {"site": "F10", "mean": -0.88, "tensor": [[-1.17, 0.53, 0.19], [0.51, -0.93, -0.13], [0.19, -0.15, -0.56]]}]}, "structure": {"cell": {"a": 5.563, "b": 7.283, "c": 9.018, "alpha": 86.27, "beta": 72.08, "gamma": 79.37}, "sites": [["Ta", "2i", 0.1703, 0.3708, 0.2168], ["Sb", "2i", 0.4792, 0.2258, 0.6756], ["F", "2i", 0.0158, 0.7821, 0.8334], ["F", "2i", 0.0785, 0.3318, 0.4304], ["F", "2i", 0.2181, 0.5311, 0.0445], ["F", "2i", 0.1726, 0.4281, 0.7135], ["F", "2i", 0.2182, 0.9443, 0.3483], ["F", "2i", 0.283, 0.0619, 0.6421], ["F", "2i", 0.3485, 0.5751, 0.2842], ["F", "2i", 0.3743, 0.1916, 0.8914], ["F", "2i", 0.4326, 0.6917, 0.5305], ["F", "2i", 0.4838, 0.2207, 0.166]], "relaxed_in": "r²SCAN+rVV10", "starting_structure": "a guess, made by putting other elements into another crystal's structure, and relaxing or resizing it with learned potentials"}, "ground_state": {"method": "r²SCAN+rVV10", "program": "dft", "energy_above_hull_meV_per_atom": 2, "magnetic_order": "none"}, "notes_on_the_results": {"notes": ["The remaining notes are on the crystal's structure and ground state.", "The crystal's relaxation moved far from the starting structure."]}, "run_times": {"this_property": ["HSE06 single point (24 atoms, 12 k-points): 28 s on 16 vCPUs (Intel Xeon).", "HSE06 DFPT permittivity and Born charges with their ground state (24 atoms, 12 k-points, further k-points of its own for the field's response): 74 s on 16 vCPUs (AMD EPYC).", "Together these used 27 vCPU-minutes."]}}